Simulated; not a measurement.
{"formula": "Cs4(O2)6Br", "space_group": "Im-3", "property": "a calculation that gave no result", "of": {"calculation": "magnetocrystalline anisotropy", "settings": {"functional": "r2SCAN", "self-consistent": false}}, "method": {"name": "magnetocrystalline anisotropy, for the crystal as relaxed in r²SCAN", "program": "dft"}, "notes": ["The remaining notes are on the crystal's structure and ground state.", "r²SCAN can choose the wrong magnetic order, or give one to a crystal that really has none."], "caution": "The crystal's structure or ground state is in some doubt; see the notes after the results.", "structure": {"cell": {"a": 9.184}, "sites": [["Cs", "8c", 0.25, 0.25, 0.25], ["Br", "2a", 0, 0, 0], ["O", "24g", 0, 0.1111, 0.4313]], "relaxed_in": "r²SCAN", "starting_structure": "a calculated one from the Alexandria database"}, "ground_state": {"method": "r²SCAN", "program": "dft", "energy_above_hull_meV_per_atom": 45, "magnetic_order": "ferromagnetic", "kind_of_order_is_decided_in_this_method": false}, "notes_on_the_results": {"notes": ["It gave no orbital moments. These values may be far off, even in sign, since it is an insulator in which O's moment isn't that of a d shell. In r²SCAN the spin moments within atomic spheres are O 0.16 μB. The net spin moment gives μ₀M = 0.09 T. Without spin–orbit coupling, and on a rough k-mesh, the gap is about 0.6 eV. The crystal and its order are cubic, so to second order in the coupling no direction is favoured. The fourth-order constant that is left isn't calculated. No orbital moments are given, since they come from second variation, which fails for this crystal. The finest k-mesh has 64 points, with a smearing of 0.05 eV.", "The remaining notes are on the crystal's structure and ground state.", "The magnetic order is undecided, since the lowest states are too close to rank with confidence.", "Where a spin is spread over several atoms, as here, the gap in r²SCAN was typically about half of HSE06's in our tests."]}, "run_times": {"this_calculation": ["r²SCAN single point with force-theorem magnetic anisotropy, stopped by an error (17 atoms, 4×4×4 k-mesh, spin-polarised): 26 s on 16 vCPUs (Intel Xeon).", "r²SCAN single point (17 atoms, 4×4×4 k-mesh, spin-polarised): 13 s on 4 vCPUs (Intel Xeon).", "Together these used 7.8 vCPU-minutes."]}}